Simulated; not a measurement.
{"formula": "CaPd2Sn2", "space_group": "C2/m", "property": "Bader charges", "method": {"name": "r²SCAN, with Bader's analysis of the density", "program": "our DFT code", "known_error": "In our tests on over 100 crystals, our DFT code's and VASP's mean charges of an element differed by 0.01 e in the median, and by about 0.3 e at most, in perchlorates, where our DFT code's match a calculation with all the electrons."}, "notes": ["A Bader charge is not an oxidation state: in a salt it's usually smaller, and in an alloy it also counts how the atoms share the space.", "Our own script averages the atoms' charges, and gives any maximum of the density on a bond between two like atoms of a non-metal or metalloid to those atoms.", "Electrons between the atoms, as in an electride, count as an atom's unless the density has a maximum there.", "The values leave out spin–orbit coupling."], "caution": "The crystal's structure or ground state is in some doubt; see the notes after the results.", "values": {"mean_charges_e": {"Ca": 1.46, "Pd": -0.82, "Sn": 0.09}, "mean_basin_volumes_Å3": {"Ca": 15.4, "Pd": 23.8, "Sn": 25.6}}, "structure": {"cell": {"a": 6.28, "b": 7.186, "c": 5.66, "beta": 116.5}, "sites": [["Ca", "2a", 0, 0, 0], ["Pd", "4h", 0, 0.202, 0.5], ["Sn", "4i", 0.392, 0, 0.7118]], "relaxed_in": "r²SCAN", "starting_structure": "a calculated one from the Alexandria database"}, "ground_state": {"method": "r²SCAN", "program": "our DFT code", "energy_above_hull_meV_per_atom": 17, "magnetic_order": "none"}, "notes_on_the_results": {"notes": ["The remaining notes are on the crystal's structure and ground state.", "Another structure of this formula, one from Alexandria in space group P4/nmm, lies 5 meV per atom below the crystal."]}, "run_times": {"this_property": ["Our DFT code, r²SCAN single point with Bader charges (5 atoms, 864 k-points): 53 s on 4 vCPUs (Intel Xeon)."]}}